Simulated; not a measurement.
{"material": "amorphous SiO₂/largely crystalline HfO₂ with an oxide layer of 75% Ce and 25% Ta", "family": "dipole layers between amorphous silica and largely crystalline hafnia", "design": {"dopant": "Ce", "codopant": "Ta", "share": 25}, "added_cations_1e14_per_cm2": {"Ce": 5.44, "Ta": 1.81}, "method": "Learned potentials made this structure. NEP89 quenched the two films, and PET-MAD relaxed them, and then, with every mass set to 25 u, melted the middle of the stack at 5000 K, held it at 3200 K for 4.5 ps, cooled it to 1400 K in 9 ps and then to 100 K, and relaxed it. r²SCAN at 500 eV (PAW, Γ point, dipole correction) then relaxed it for up to 12 steps, towards 0.12 eV/Å. Atoms tagged 0 stayed where the potentials put them, and those tagged 2 moved as one body. The undoped stacks' and crystalline oxides' values were calculated beforehand in the DFT code, with the same PAW files. A threshold shift is the vacuum step of a blank, which is the same stack with a layer of HfO₂, less this stack's.", "check_against_measurements": "This method missed its check: for six elements, differences between mean shifts were 0.32 V off, where 0.25 was allowed and predicting no change gives 0.44. That supports a large change's direction, and not its size. The other quantities are unchecked. No measured shift was compared for Ce.", "limits": "There is no silicon channel, gate metal or fixed charge, and the layer was put at the interface by hand. The potentials have no explicit long-range electrostatics. PET-MAD's energies favour large dipoles more than r²SCAN's do, so it probably exaggerates differences between layers. The slab's free faces can set its gap. The melt's height is fixed by an assumed volume for each oxide, which the added thickness mostly repeats.", "note": "This is one small glass. Its step scatters from glass to glass by 0.6 to 1.2 V, depending on the layer, so only the mean of many is a prediction. A state's shares are as the DFT code divides it among the atoms, and another division would give other shares.", "zero_of_the_shifts": "The blank only adds HfO₂ to HfO₂, which should shift nothing, yet its vacuum step lies 0.26 ± 0.05 V from that of the stack with no layer, for an unknown cause. So the zero of these shifts is unsure by about that much, and those from the blank were mostly more negative than the measured ones.", "threshold_shift_of_all_cells_V": {"mean": -0.373, "standard_error": 0.055, "cells": 120, "mean_from_the_stack_with_no_layer": -0.098}, "r2SCAN": {"vacuum_step_hafnia_less_silica_eV": -1.695, "slab_gap_eV": 1.256, "highest_filled_state_shares": {"O": 0.95, "Si": 0.0, "Hf": 0.05, "Ta": 0.0, "Ce": 0.0}, "lowest_empty_state_shares": {"O": 0.05, "Si": 0.0, "Hf": 0.0, "Ta": 0.0, "Ce": 0.94}, "threshold_shift_V": -0.211, "largest_force_left_eV_per_angstrom": 0.091, "dopants": {"Ce": {"effective_coordination_number": 4.92, "oxygen_bond_angstrom": 2.233, "share_of_its_oxygens_on_Si": 0.46, "share_of_its_oxygens_on_Hf": 0.54}, "Ta": {"effective_coordination_number": 5.13, "oxygen_bond_angstrom": 1.936, "share_of_its_oxygens_on_Si": 0.22, "share_of_its_oxygens_on_Hf": 0.44}}, "Si_O_Si_bridges": 40, "oxygens_on_one_Si": 16, "O_O_bonds": 0}, "structure_from_the_learned_potentials": {"cell_angstrom": [10.5, 10.5, 30.0], "elements": "O O O O O Si O Si O O O O Si O Si O Si O Si O O O O Si O Si Si Si O Si O O O Si O Si Si O Si Si O O Si O O Si O Si O O O O O O O Si Si O O O O Si O O O O O O Si O O Si O Hf O O O O Hf Hf O O Hf O O Hf O O Hf O Hf O O O O O Hf O Hf O O O O O O O Hf O O O Hf Hf Hf O O Hf O Hf Hf O O O Hf Hf Hf O O O O O O Hf Hf Hf O O Hf O O O O O O Hf Ta O O Ce O O Ce O O O O O O O Ce Ce O O Ce O Ta Ce O O O", "tags": "0001011101010110011000000001011011100000001011011100110001011111101111011222212112112211212122221211222212212112211212122211112221121112111112121111111111111111111111111", "positions_angstrom": [[1.98, 3.914, 8.139], [7.871, 2.614, 8.256], [5.545, 5.747, 6.761], [10.062, 9.985, 11.89], [4.013, 0.08, 6.18], [8.895, 1.875, 14.426], [3.124, 9.194, 10.426], [0.001, 5.915, 11.52], [9.98, 6.447, 5.379], [8.161, 3.454, 10.771], [4.756, 4.007, 8.528], [2.57, 2.766, 15.959], [0.583, 4.335, 8.868], [5.574, 8.62, 10.766], [1.621, 1.845, 12.069], [0.914, 9.46, 9.118], [7.845, 2.907, 6.642], [7.596, 2.554, 15.145], [2.211, 10.309, 9.694], [8.814, 4.104, 6.12], [8.344, 1.584, 5.806], [6.611, 7.559, 8.438], [1.002, 4.284, 5.725], [5.262, 9.753, 6.797], [1.362, 9.98, 6.604], [8.335, 0.04, 6.328], [10.143, 5.045, 6.219], [9.388, 0.936, 11.768], [5.351, 8.254, 6.173], [3.678, 4.053, 12.468], [1.823, 9.106, 19.149], [2.798, 0.661, 8.432], [0.296, 7.506, 11.326], [4.233, 8.998, 11.632], [4.612, 2.907, 13.128], [9.176, 7.733, 6.017], [5.084, 4.227, 6.959], [10.095, 8.07, 7.314], [2.203, 3.553, 6.551], [0.196, 9.522, 7.669], [6.27, 3.27, 6.391], [4.989, 9.603, 8.384], [3.589, 3.017, 17.177], [9.394, 0.018, 7.584], [8.778, 1.072, 10.275], [4.93, 5.179, 9.759], [2.123, 1.965, 6.246], [0.006, 8.573, 12.503], [8.386, 1.303, 12.984], [6.455, 5.297, 10.336], [6.756, 10.362, 6.668], [8.835, 9.25, 5.4], [3.852, 7.746, 12.586], [4.416, 10.34, 12.487], [10.26, 2.956, 9.041], [2.582, 0.539, 6.833], [6.294, 7.138, 6.89], [2.021, 0.968, 10.794], [7.734, 7.048, 6.209], [7.452, 4.181, 17.36], [8.885, 5.803, 11.412], [7.59, 4.836, 11.417], [4.085, 4.688, 11.047], [0.57, 5.53, 13.012], [0.036, 2.07, 11.925], [10.331, 5.324, 7.822], [4.451, 6.709, 9.303], [0.706, 5.09, 10.295], [8.772, 2.544, 9.583], [2.203, 3.373, 12.148], [3.7, 4.014, 6.142], [5.325, 8.158, 9.245], [5.082, 2.99, 16.525], [1.774, 7.303, 23.094], [5.271, 0.62, 24.621], [0.023, 0.933, 22.795], [5.27, 3.427, 24.559], [5.262, 7.459, 20.972], [8.774, 2.053, 23.088], [5.202, 6.294, 18.454], [0.081, 10.428, 20.421], [1.771, 0.62, 24.616], [5.36, 0.726, 19.488], [8.581, 1.027, 17.477], [5.275, 8.68, 24.567], [5.274, 7.304, 23.098], [7.056, 4.776, 12.977], [3.672, 10.398, 20.148], [3.524, 9.968, 24.193], [9.303, 9.381, 18.608], [0.025, 9.97, 24.191], [8.703, 4.635, 20.034], [3.523, 0.934, 22.801], [8.774, 5.868, 24.618], [5.269, 5.866, 24.621], [7.027, 8.712, 22.616], [0.002, 3.537, 20.273], [0.023, 6.186, 22.799], [1.692, 0.642, 19.293], [5.267, 2.264, 20.937], [1.772, 5.866, 24.614], [3.523, 6.187, 22.798], [1.77, 3.427, 24.554], [7.023, 6.188, 22.806], [7.0, 2.168, 19.107], [3.517, 3.456, 22.604], [0.021, 4.716, 24.183], [5.843, 0.24, 15.058], [0.023, 8.707, 22.613], [8.788, 7.658, 20.941], [6.989, 8.214, 20.263], [3.519, 4.717, 24.185], [5.272, 2.052, 23.092], [0.967, 0.311, 17.397], [9.248, 8.041, 13.406], [7.024, 9.97, 24.197], [1.659, 5.831, 16.054], [1.772, 2.052, 23.085], [8.876, 0.758, 19.476], [1.776, 8.678, 24.562], [8.772, 3.428, 24.557], [0.018, 3.458, 22.6], [1.57, 5.767, 18.084], [6.911, 2.17, 16.992], [0.087, 8.399, 20.173], [8.753, 2.235, 20.998], [7.021, 3.461, 22.606], [7.023, 0.938, 22.807], [8.775, 8.679, 24.57], [0.036, 4.415, 18.148], [1.819, 2.236, 20.872], [7.021, 4.718, 24.19], [7.041, 3.574, 20.518], [3.402, 8.362, 20.267], [5.52, 4.752, 19.861], [8.778, 0.621, 24.618], [8.819, 5.521, 18.099], [0.013, 2.001, 19.079], [3.354, 4.436, 17.98], [1.619, 4.789, 20.119], [9.992, 3.087, 14.47], [3.532, 8.71, 22.611], [1.743, 7.502, 21.043], [8.774, 7.306, 23.099], [8.699, 7.716, 15.162], [7.261, 6.748, 18.819], [2.056, 1.259, 13.507], [6.655, 5.048, 15.084], [1.294, 8.655, 13.469], [3.461, 1.988, 18.521], [5.683, 9.002, 16.261], [5.292, 8.419, 18.663], [7.947, 9.101, 16.22], [8.804, 6.024, 16.036], [6.879, 7.245, 14.713], [10.361, 8.428, 15.984], [3.328, 5.109, 13.687], [5.714, 0.52, 17.587], [4.12, 1.035, 14.19], [2.701, 7.352, 14.291], [10.478, 6.903, 18.678], [5.319, 6.232, 16.524], [3.452, 3.753, 20.332], [7.038, 10.222, 20.104], [9.876, 10.098, 16.772], [1.284, 4.11, 14.572], [3.272, 6.752, 18.948], [9.589, 0.596, 15.156], [3.79, 8.922, 15.358]]}, "structure_after_r2SCAN": {"cell_angstrom": [10.5, 10.5, 30.0], "elements": "O O O O O Si O Si O O O O Si O Si O Si O Si O O O O Si O Si Si Si O Si O O O Si O Si Si O Si Si O O Si O O Si O Si O O O O O O O Si Si O O O O Si O O O O O O Si O O Si O Hf O O O O Hf Hf O O Hf O O Hf O O Hf O Hf O O O O O Hf O Hf O O O O O O O Hf O O O Hf Hf Hf O O Hf O Hf Hf O O O Hf Hf Hf O O O O O O Hf Hf Hf O O Hf O O O O O O Hf Ta O O Ce O O Ce O O O O O O O Ce Ce O O Ce O Ta Ce O O O", "tags": "0001011101010110011000000001011011100000001011011100110001011111101111011222212112112211212122221211222212212112211212122211112221121112111112121111111111111111111111111", "positions_angstrom": [[1.98, 3.914, 8.139], [7.871, 2.614, 8.256], [5.545, 5.747, 6.761], [9.868, 9.943, 11.878], [4.013, 0.08, 6.18], [8.48, 1.806, 14.271], [3.127, 9.185, 10.369], [-0.072, 5.924, 11.418], [9.98, 6.447, 5.379], [8.125, 3.378, 10.741], [4.756, 4.007, 8.528], [1.878, 2.646, 15.888], [0.583, 4.335, 8.868], [5.552, 8.539, 10.772], [1.528, 1.76, 12.043], [0.914, 9.46, 9.118], [7.845, 2.907, 6.642], [7.127, 2.439, 14.925], [2.202, 10.294, 9.663], [8.814, 4.104, 6.12], [8.344, 1.584, 5.806], [6.611, 7.559, 8.438], [1.002, 4.284, 5.725], [5.262, 9.753, 6.797], [1.362, 9.98, 6.604], [8.335, 0.04, 6.328], [10.143, 5.045, 6.219], [9.258, 0.904, 11.707], [5.351, 8.254, 6.173], [3.558, 4.045, 12.426], [1.195, 8.762, 18.913], [2.798, 0.661, 8.432], [0.166, 7.515, 11.208], [4.188, 8.929, 11.587], [4.555, 3.016, 13.188], [9.176, 7.733, 6.017], [5.084, 4.227, 6.959], [10.095, 8.07, 7.314], [2.203, 3.553, 6.551], [0.196, 9.522, 7.669], [6.27, 3.27, 6.391], [4.989, 9.603, 8.384], [3.024, 2.741, 16.992], [9.394, 0.018, 7.584], [8.808, 1.028, 10.17], [4.872, 5.176, 9.732], [2.123, 1.965, 6.246], [-0.257, 8.498, 12.422], [8.114, 1.295, 12.77], [6.402, 5.27, 10.279], [6.756, 10.362, 6.668], [8.835, 9.25, 5.4], [3.656, 7.712, 12.51], [4.427, 10.267, 12.437], [10.26, 2.956, 9.041], [2.582, 0.539, 6.833], [6.294, 7.138, 6.89], [1.929, 0.932, 10.758], [7.734, 7.048, 6.209], [6.75, 3.925, 17.027], [8.831, 5.735, 11.288], [7.541, 4.771, 11.315], [4.006, 4.676, 11.016], [0.477, 5.582, 12.927], [-0.062, 2.004, 11.996], [10.331, 5.324, 7.822], [4.414, 6.707, 9.275], [0.734, 5.09, 10.284], [8.78, 2.517, 9.548], [2.124, 3.286, 12.113], [3.7, 4.014, 6.142], [5.314, 8.147, 9.226], [4.442, 2.549, 16.217], [1.121, 6.912, 22.799], [4.618, 0.228, 24.327], [-0.63, 0.542, 22.501], [4.617, 3.036, 24.265], [4.606, 7.085, 20.684], [8.121, 1.661, 22.794], [4.588, 5.889, 18.15], [-0.555, 10.083, 20.155], [1.118, 0.229, 24.322], [4.772, 0.352, 19.261], [7.963, 0.658, 17.208], [4.622, 8.289, 24.273], [4.622, 6.913, 22.804], [6.979, 4.68, 12.848], [3.078, 10.03, 19.871], [2.871, 9.577, 23.899], [8.785, 9.065, 18.279], [-0.628, 9.579, 23.897], [8.088, 4.242, 19.717], [2.87, 0.543, 22.507], [8.121, 5.476, 24.324], [4.616, 5.475, 24.327], [6.374, 8.321, 22.322], [-0.608, 3.171, 19.975], [-0.63, 5.795, 22.505], [1.08, 0.29, 19.042], [4.642, 1.907, 20.664], [1.119, 5.475, 24.32], [2.87, 5.796, 22.504], [1.117, 3.036, 24.26], [6.37, 5.796, 22.512], [6.336, 1.824, 18.772], [2.864, 3.065, 22.31], [-0.632, 4.325, 23.889], [5.736, 0.256, 15.099], [-0.63, 8.316, 22.319], [8.153, 7.285, 20.641], [6.341, 7.819, 19.986], [2.866, 4.326, 23.891], [4.619, 1.661, 22.798], [0.472, 0.005, 17.13], [8.925, 7.871, 13.164], [6.372, 9.579, 23.903], [1.223, 5.587, 15.872], [1.119, 1.66, 22.791], [8.263, 0.389, 19.193], [1.124, 8.287, 24.268], [8.119, 3.037, 24.263], [-0.635, 3.067, 22.306], [0.96, 5.468, 17.883], [6.302, 1.7, 16.648], [-0.552, 8.052, 19.905], [8.105, 1.855, 20.699], [6.368, 3.07, 22.312], [6.37, 0.546, 22.513], [8.122, 8.288, 24.276], [-0.555, 4.085, 17.86], [1.182, 1.877, 20.593], [6.368, 4.326, 23.896], [6.43, 3.2, 20.222], [2.753, 8.002, 20.023], [4.915, 4.4, 19.648], [8.125, 0.23, 24.324], [8.203, 5.153, 17.796], [-0.616, 1.648, 18.784], [2.977, 4.184, 17.775], [1.034, 4.41, 19.81], [9.538, 3.036, 14.385], [2.879, 8.319, 22.317], [1.091, 7.107, 20.745], [8.122, 6.915, 22.804], [8.258, 7.402, 14.858], [6.656, 6.366, 18.528], [1.979, 1.137, 13.449], [6.132, 4.757, 14.81], [0.987, 8.563, 13.445], [2.849, 1.712, 18.303], [5.308, 8.668, 16.131], [4.772, 8.034, 18.363], [7.515, 8.805, 15.899], [8.314, 5.72, 15.762], [6.423, 6.988, 14.452], [9.891, 8.156, 15.712], [3.171, 5.107, 13.616], [5.018, 0.115, 17.37], [4.046, 0.961, 14.097], [2.407, 7.202, 14.121], [9.863, 6.569, 18.395], [4.751, 6.031, 16.214], [2.876, 3.386, 20.091], [6.451, 9.832, 19.807], [9.381, 9.815, 16.483], [0.894, 3.949, 14.419], [2.68, 6.462, 18.655], [9.136, 0.485, 14.966], [3.542, 8.861, 15.148]]}, "run_times": ["melt and quench of 2 cells with the learned potential PET-MAD, 64 runs (169 atoms): 2,068 to 5,326 s each on 4 vCPUs (AMD EPYC, Intel Xeon).", "r²SCAN relaxation, 127 runs (169 atoms): 461 to 5,617 s each on 16 vCPUs (AMD EPYC, Intel Xeon).", "HSE06 single point, 4 runs (169 atoms): 771 to 1,297 s each on 16 vCPUs (AMD EPYC, Intel Xeon)."]}